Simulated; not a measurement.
{"formula": "Tl3AsSe3", "space_group": "R3m", "property": "relaxed structure and ground state", "method": {"name": "revPBE", "program": "dft", "in_general": "The crystal is relaxed with density functional theory in a plane-wave PAW code, using revPBE, a GGA functional, with spin. DFT starts from a learned potential's guess (PET-MAD or PET-OMat) where that lies near the starting structure, and from the starting structure too where the guess goes far. A few collinear magnetic orders are tried wherever a moment survives, and the relaxation keeps the starting symmetry unless such an order lowers it. All this is at 0 K, for perfectly ordered crystals, without zero-point energy, spin–orbit coupling, a Hubbard U or long-range dispersion forces.", "caveats": ["Spin–orbit coupling, which is left out, may narrow this gap. In our tests on 202 insulators with thallium, pooled over methods from PBE and r²SCAN to hybrids and G₀W₀, it took 0.15 eV off the gap in the median, and up to 1.0."]}, "values": {"volume_Å3_per_atom": 36.77, "density_g_per_cm3": 5.97, "formation_energy_eV_per_atom": -0.317, "band_gap_eV": 1.28, "least_direct_gap_eV": 1.54, "magnetic_order": "none"}, "structure": {"cell": {"a": 10.592, "c": 7.948}, "sites": [["Tl", "9b", 0.1375, 0.8625, 0], ["As", "3a", 0, 0, 0.5275], ["Se", "9b", 0.1212, 0.8788, 0.401]], "relaxed_in": "revPBE", "starting_structure": "a calculated one from the Materials Project", "before_relaxation": {"space_group": "R3m", "cell": {"a": 10.11, "c": 7.133}, "sites": [["Tl", "9b", 0.1321, 0.8679, 0], ["As", "3a", 0, 0, 0.5914], ["Se", "9b", 0.1235, 0.8765, 0.4455]]}}, "notes_on_the_results": {"notes": ["Relaxed Tl₃AsSe₃: space group R3m, 7 atoms in the primitive cell, 36.77 Å³ per atom, 5.97 g/cm³", "Neighbours: Tl has 3 Se (2 at 3.19 and 1 at 3.20 Å) [distorted TlSe₃ trigonal pyramid]. As has 3 Se at 2.44 Å [AsSe₃ trigonal pyramid]. Se has 1 As at 2.44 Å and 3 Tl (2 at 3.19 and 1 at 3.20 Å).", "Formation energy: −0.317 eV per atom, from hcp Tl (space group P6_3/mmc), grey As (space group R-3m) and trigonal Se (space group P3_121).", "Magnetism: no moments survive from a start with parallel spins.", "Band gap (revPBE): 1.28 eV, indirect, from Γ to the zone-boundary point k = (0, 1, 0.5). The least direct gap is 1.54 eV, at the zone-boundary point k = (0, 1, 0.5). Spin–orbit coupling, which is left out, may narrow this gap. In our tests on 202 insulators with thallium, pooled over methods from PBE and r²SCAN to hybrids and G₀W₀, it took 0.15 eV off the gap in the median, and up to 1.0. Here k is in the reciprocal axes of the conventional cell."]}, "run_times": {"this_calculation": ["revPBE single point (7 atoms, 54 k-points, spin-polarised): 18 s on 4 vCPUs (Intel Xeon).", "revPBE relaxation, 3 runs (7 atoms): from 11 s (100 k-points, 2 steps) to 2.3 min (100 k-points, 17 steps) on 4 vCPUs, summing to 3.1 min.", "revPBE single point with band energies, 2 runs (7 atoms, 54 k-points): 7 s (bands at 24 k-points) and 17 s (bands at 45 k-points) on 4 vCPUs.", "Together these used 15 vCPU-minutes."]}}